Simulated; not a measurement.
{"formula": "Rb2LuSi4O10F", "space_group": "P2_1/m", "property": "Bader charges", "method": {"name": "r²SCAN, with Bader's analysis of the density", "program": "our DFT code", "known_error": "In our tests on over 100 crystals, our DFT code's and VASP's mean charges of an element differed by 0.01 e in the median, and by about 0.3 e at most, in perchlorates, where our DFT code's match a calculation with all the electrons."}, "notes": ["Sites are numbered by element in the order of the structure's list, and are given only where an element's atoms differ by 0.05 e or more.", "A Bader charge is not an oxidation state: in a salt it's usually smaller, and in an alloy it also counts how the atoms share the space.", "Our own script averages the atoms' charges, and gives any maximum of the density on a bond between two like atoms of a non-metal or metalloid to those atoms.", "The remaining notes are on the crystal's structure and ground state.", "The gap in r²SCAN is typically 20 to 30% too narrow, by our tests."], "structure": {"cell": {"a": 11.683, "b": 8.537, "c": 11.854, "beta": 111.74}, "sites": [["Rb", "2e", 0.0021, 0.25, 0.4698], ["Rb", "2e", 0.0827, 0.25, 0.08], ["Rb", "2e", 0.4641, 0.25, 0.0302], ["Rb", "2e", 0.5551, 0.25, 0.4487], ["Lu", "4f", 0.2938, 0.0034, 0.7098], ["Si", "4f", 0.0172, 0.0688, 0.7542], ["Si", "4f", 0.224, 0.5675, 0.9638], ["Si", "4f", 0.2448, 0.0669, 0.3835], ["Si", "4f", 0.3866, 0.5625, 0.2281], ["O", "2e", 0.2775, 0.25, 0.3664], ["O", "2e", 0.5975, 0.25, 0.7836], ["O", "2e", 0.8183, 0.25, 0.0363], ["O", "2e", 0.9704, 0.25, 0.7466], ["O", "4f", 0.094, 0.0293, 0.8987], ["O", "4f", 0.096, 0.0335, 0.6734], ["O", "4f", 0.1054, 0.0419, 0.2831], ["O", "4f", 0.2563, 0.0239, 0.5166], ["O", "4f", 0.2734, 0.5039, 0.1044], ["O", "4f", 0.3204, 0.5394, 0.9011], ["O", "4f", 0.3418, 0.5345, 0.3424], ["O", "4f", 0.4903, 0.53, 0.7533], ["F", "2e", 0.3212, 0.25, 0.7498], ["F", "2e", 0.732, 0.25, 0.3228]], "relaxed_in": "r²SCAN", "starting_structure": "a measured one from the Crystallography Open Database"}, "values": {"mean_charges_e": {"Rb": 0.89, "Lu": 2.32, "Si": 3.34, "O": -1.66, "F": -0.82}, "charges_of_unlike_sites_e": {"O1": -1.7, "O2": -1.7, "O3": -1.7, "O4": -1.7, "O5": -1.69, "O6": -1.61, "O7": -1.7, "O8": -1.61, "O9": -1.7, "O10": -1.61, "O11": -1.7, "O12": -1.61}, "mean_basin_volumes_Å3": {"Rb": 26.0, "Lu": 11.9, "Si": 2.8, "O": 17.9, "F": 16.1}}, "ground_state": {"method": "r²SCAN", "program": "our DFT code", "energy_above_hull_meV_per_atom": 0, "magnetic_order": "none"}, "run_times": {"this_property": ["Our DFT code, r²SCAN single point with Bader charges (72 atoms, 48 k-points): 53 s on 16 vCPUs (AMD EPYC)."]}}